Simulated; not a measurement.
{"material": "amorphous As₃₁Ge₃₀Se₃₉", "family": "infrared chalcogenide glasses", "design": {"base": "Ge", "second": "As", "second_percent": 31, "third": "Se", "third_percent": 39, "fourth": null, "fourth_percent": 0}, "nominal_atomic_percent": {"As": 31.0, "Ge": 30.0, "Se": 39.0}, "method": "One cell of this glass, which learned potentials quenched from the melt and DFT then relaxed. One cell's values scatter about the glass's. The melts were cooled under a load, which was chosen to bring six trial glasses near their measured densities. So fast a quench leaves more disorder than a real glass has, and the composition may really crystallise or unmix. VASP then calculated the cells in r²SCAN+rVV10 at one k-point, without spin. A cell counts as relaxed if no force is over 0.15 eV/Å. A learned potential proposes how the ions follow a strain or a field, and directions in which it slides are pinned. That can leave one cell's modulus a fifth too high. The moduli are Voigt's averages, an upper bound. Neighbours are counted within 0.4 Å of the sum of their covalent radii but not across four-membered rings, and their means are over the atoms. The mean bond length averages each kind of bond's median. The formation energy is from the elements' crystals and molecules, whose runs had their own cutoff and k-meshes, with no correction. The electrons' responses are plain r²SCAN's. The spectrum is of independent electrons on a finer mesh, with the empty bands raised by HSE06's shift. Tauc's line is fitted where α is 100,000 to 400,000 per cm. The index is at 1550 nm, from that spectrum alone. The index leaves out the defects' absorption, below the Tauc gap or under 0.25 eV in r²SCAN. A nearly gapless cell's index can be a fifth from the others'.", "check_against_measurements": {"summary": "Against measurements on chalcogenide films and glasses, this method's mean error, and its root-mean-square error in a change, were: density 3% low and 4% (32 cases, and 1 with no value); Young's modulus 14% low and 20% (32 cases); index 7% high and 11% (18 cases); dielectric constant κ 4% high and 24% (8 cases, and 2 with no value); Tauc gap 22% low and 29% (27 cases). Over amorphous materials of all sorts, they were 1% high and 2% for 50 bond lengths, and 1% high and 13% for 53 coordination numbers. Between like materials the Tauc gap did no better than predicting no change. There were too few cases to judge dielectric constant κ. No formation energy or thermal conductivity was compared.", "properties": {"density": {"bar": "met", "least_change_taken_as_resolved": "10%"}, "Young's modulus": {"bar": "missed, with an error in a change of 20%, against a bar of 13% and 44% for predicting no change", "least_change_taken_as_resolved": "22%"}, "refractive index": {"bar": "missed, with an error in a change of 11%, against a bar of 3.5% and 22% for predicting no change", "least_change_taken_as_resolved": "13%"}, "mean bond length": {"bar": "missed, with an error in a change of 2.7% among films, against a bar of 2% and 22% for predicting no change", "least_change_taken_as_resolved": "4%"}, "mean coordination number": {"bar": "missed, with an error in a change of 13% (15% among films), against a bar of 10% and 69% for predicting no change", "least_change_taken_as_resolved": "17%"}}, "failed": {"Tauc gap, between like materials": "an error in a change of 29%, against a bar of 9% and 24% for predicting no change"}}, "atoms_in_the_cell": {"As": 32, "Ge": 31, "Se": 40}, "density_g_per_cm3": 4.619, "youngs_modulus_gpa": 27.729, "mean_coordination": 2.932, "mean_bond_length_angstrom": 2.444, "formation_energy_ev_per_atom": -0.056, "bulk_modulus_gpa": 20.247, "shear_modulus_gpa": 10.902, "failures": [], "structure_from_the_learned_potential": {"cubic_cell_side_angstrom": 14.056, "positions_angstrom": {"As": [[5.864, 11.282, 5.457], [0.402, 1.07, 7.564], [11.431, 13.606, 6.422], [0.487, 13.84, 4.56], [2.211, 2.129, 0.75], [0.885, 8.2, 7.532], [13.084, 12.016, 5.43], [0.852, 5.316, 1.706], [0.502, 2.533, 11.246], [6.125, 2.357, 13.778], [7.293, 3.702, 12.071], [13.356, 2.366, 2.338], [12.932, 1.368, 5.594], [9.014, 7.833, 11.22], [10.404, 3.285, 0.512], [10.528, 7.472, 9.33], [4.171, 4.745, 3.582], [13.279, 6.25, 4.485], [7.043, 0.082, 13.135], [1.089, 7.667, 3.711], [2.998, 2.59, 3.057], [8.285, 3.828, 7.502], [10.714, 1.408, 13.011], [0.185, 3.446, 0.32], [9.906, 11.458, 9.215], [12.546, 13.935, 8.665], [13.245, 6.503, 6.909], [12.768, 6.343, 0.979], [8.813, 4.927, 13.558], [4.388, 13.083, 4.463], [6.636, 2.965, 2.076], [8.716, 1.396, 7.431]], "Ge": [[3.804, 2.92, 13.127], [4.657, 7.667, 5.585], [12.084, 2.682, 11.456], [4.191, 11.927, 2.316], [6.541, 0.79, 6.376], [1.246, 12.494, 0.787], [11.539, 3.135, 4.066], [11.642, 11.613, 3.449], [4.862, 13.796, 10.576], [12.037, 10.729, 10.243], [8.861, 1.897, 1.852], [5.406, 4.237, 5.74], [11.993, 7.639, 2.937], [1.554, 5.894, 6.898], [13.904, 14.051, 2.239], [6.013, 10.63, 13.462], [8.409, 10.238, 10.789], [0.852, 3.695, 3.834], [1.323, 12.581, 10.331], [4.15, 12.082, 12.428], [5.206, 6.594, 1.957], [9.588, 9.23, 4.864], [9.942, 9.376, 7.929], [0.066, 7.934, 13.566], [11.959, 4.123, 8.721], [5.677, 8.237, 10.812], [2.77, 6.79, 12.367], [2.75, 6.33, 4.808], [14.029, 10.605, 13.477], [0.255, 3.127, 8.842], [8.55, 1.581, 11.759]], "Se": [[3.113, 13.099, 8.938], [3.618, 1.915, 11.005], [12.462, 8.396, 10.357], [12.112, 11.664, 12.386], [11.105, 1.921, 9.314], [2.227, 4.433, 8.611], [9.657, 7.434, 3.319], [3.469, 7.705, 10.268], [2.047, 10.938, 2.524], [0.114, 0.157, 11.646], [13.894, 11.44, 8.802], [7.84, 0.664, 9.605], [8.284, 11.342, 12.895], [4.7, 2.274, 6.909], [6.057, 8.256, 13.161], [11.372, 4.92, 10.945], [3.707, 13.382, 0.413], [4.352, 9.803, 6.631], [5.205, 6.041, 7.29], [2.447, 8.261, 0.139], [11.786, 13.13, 1.647], [6.46, 0.182, 4.065], [9.309, 11.343, 3.825], [6.092, 10.628, 1.789], [8.383, 13.77, 1.038], [7.505, 5.163, 1.587], [6.192, 10.355, 9.882], [6.194, 12.691, 7.407], [9.826, 1.356, 3.951], [8.033, 8.865, 6.61], [10.485, 4.675, 6.908], [7.294, 6.729, 9.973], [11.566, 9.401, 6.199], [4.435, 5.221, 13.043], [6.309, 7.706, 3.899], [1.999, 10.794, 11.815], [12.63, 9.804, 2.231], [1.131, 9.304, 5.437], [0.575, 6.155, 11.894], [7.686, 4.032, 5.172]]}}, "structure_relaxed_by_dft": {"cubic_cell_side_angstrom": 14.106, "positions_angstrom": {"As": [[5.815, 11.284, 5.551], [0.339, 1.061, 7.537], [11.413, 13.591, 6.409], [0.454, 13.952, 4.527], [2.455, 2.261, 0.805], [0.949, 8.307, 7.592], [13.155, 12.09, 5.384], [0.829, 5.295, 1.865], [0.392, 2.623, 11.183], [6.346, 2.549, 13.734], [7.663, 3.778, 12.028], [13.431, 2.342, 2.132], [12.915, 1.337, 5.589], [9.004, 7.889, 11.293], [10.653, 2.98, 0.387], [10.478, 7.463, 9.376], [4.156, 4.736, 3.795], [13.415, 6.254, 4.531], [7.027, 0.224, 13.161], [1.188, 7.705, 3.718], [3.009, 2.617, 3.202], [8.562, 3.789, 7.371], [10.813, 1.163, 12.867], [0.431, 3.497, 0.253], [9.935, 11.471, 9.285], [12.501, 14.081, 8.665], [13.349, 6.58, 6.954], [12.742, 6.161, 1.063], [9.419, 4.822, 13.412], [4.339, 13.083, 4.522], [6.729, 3.069, 2.031], [8.813, 1.287, 7.418]], "Ge": [[3.99, 3.035, 13.162], [4.688, 7.71, 5.709], [11.989, 2.693, 11.372], [4.173, 11.968, 2.34], [6.579, 0.733, 6.415], [1.216, 12.457, 0.744], [11.588, 3.146, 4.185], [11.726, 11.636, 3.385], [4.805, 13.964, 10.667], [12.036, 10.723, 10.377], [8.948, 1.946, 1.831], [5.421, 4.21, 5.883], [12.087, 7.597, 2.949], [1.612, 5.97, 7.048], [14.021, 14.103, 2.147], [5.983, 10.737, 13.496], [8.404, 10.295, 10.849], [0.751, 3.532, 3.833], [1.27, 12.715, 10.473], [4.13, 12.208, 12.508], [5.186, 6.525, 2.148], [9.666, 9.258, 4.867], [9.941, 9.395, 7.972], [13.964, 7.746, 13.506], [12.103, 4.573, 8.59], [5.624, 8.313, 10.885], [2.698, 6.746, 12.327], [2.774, 6.387, 4.967], [13.972, 10.469, 13.655], [0.174, 3.203, 8.716], [8.639, 1.517, 11.689]], "Se": [[3.04, 13.302, 9.045], [3.517, 1.964, 11.112], [12.459, 8.363, 10.337], [12.062, 11.602, 12.547], [11.153, 2.163, 9.162], [2.305, 4.329, 8.586], [9.741, 7.452, 3.328], [3.425, 7.775, 10.276], [2.07, 10.898, 2.482], [0.052, 0.251, 11.73], [13.888, 11.513, 8.975], [7.837, 0.577, 9.592], [8.279, 11.374, 12.971], [4.774, 2.223, 7.051], [5.942, 8.359, 13.243], [11.006, 4.889, 11.554], [3.661, 13.462, 0.482], [4.382, 9.788, 6.851], [5.333, 6.054, 7.389], [2.26, 8.15, 0.055], [11.857, 13.18, 1.603], [6.44, 0.106, 4.115], [9.379, 11.35, 3.777], [6.158, 10.827, 1.764], [8.316, 13.892, 1.044], [7.397, 5.308, 1.726], [6.186, 10.438, 9.948], [6.197, 12.71, 7.488], [9.837, 1.402, 3.975], [8.071, 8.89, 6.587], [10.722, 4.419, 6.44], [7.251, 6.817, 10.041], [11.613, 9.442, 6.273], [4.534, 5.342, 12.972], [6.202, 8.001, 3.947], [2.027, 10.94, 11.94], [12.787, 9.789, 2.229], [1.072, 9.367, 5.447], [0.551, 5.971, 11.805], [7.656, 4.042, 5.15]]}}, "run_times": ["melt and quench on a learned NEP in LAMMPS, and an anneal on PET-MAD-S 1.6, 6 runs (97 to 103 atoms): 737 to 1,331 s each on 4 vCPUs (AMD EPYC, Intel Xeon).", "r²SCAN+rVV10 relaxation in VASP, 6 runs (97 to 103 atoms): 491 to 1,533 s each on 16 vCPUs (AMD EPYC, Intel Xeon).", "r²SCAN response to a field in VASP, with no result: 5,835 s on 16 vCPUs (AMD EPYC).", "r²SCAN+rVV10 elastic constants in VASP, 6 runs (97 to 103 atoms): 662 to 1,570 s each on 16 vCPUs (AMD EPYC, Intel Xeon).", "HSE06 levels in VASP, 4 runs (97 to 103 atoms): 158 to 241 s each on 16 vCPUs (AMD EPYC, Intel Xeon).", "r²SCAN optical spectrum in VASP, 4 runs (97 to 103 atoms): 304 to 610 s each on 16 vCPUs (AMD EPYC, Intel Xeon).", "r²SCAN response to a field in VASP, 3 runs (97 to 103 atoms): 1,370 to 3,861 s each on 16 vCPUs (AMD EPYC, Intel Xeon).", "r²SCAN+rVV10 force constants in VASP, 3 runs (97 to 103 atoms): 456 to 850 s each on 16 vCPUs (AMD EPYC)."]}